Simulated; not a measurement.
{"formula": "Y2GeCl8", "space_group": "C2/m", "property": "spin–orbit splittings at the band edges", "method": {"name": "r²SCAN with spin–orbit coupling", "program": "dft", "known_error": "In our tests on 11 semiconductors with no atom heavier than tellurium, r²SCAN's split-off energies were typically 5% under the measured ones (in Carrier and Wei, arXiv:cond-mat/0403409), while its gaps are usually too narrow, and its spin splittings have had only one test against measurement (Sakano et al., arXiv:1205.3005)."}, "notes": ["The bands, and so the gap, were made self-consistent with spin–orbit coupling, with no atom moved.", "The crystal has an inversion, which with time reversal keeps every level twofold, so no band's spins are split.", "Coordinates of k are in the reciprocal axes of the conventional cell.", "The remaining notes are on the crystal's structure and ground state.", "The gap of a halide in r²SCAN+rVV10 is typically 25 to 35% too narrow, by our tests."], "structure": {"cell": {"a": 20.082, "b": 3.813, "c": 7.152, "beta": 93.08}, "sites": [["Y", "4i", 0.3414, 0, 0.6695], ["Ge", "2a", 0, 0, 0], ["Cl", "4i", 0.111, 0, 0.5399], ["Cl", "4i", 0.1341, 0, 0.0448], ["Cl", "4i", 0.2596, 0, 0.3148], ["Cl", "4i", 0.4832, 0, 0.747]], "relaxed_in": "r²SCAN+rVV10", "starting_structure": "a calculated one from the Alexandria database"}, "values": {"r²SCAN_gap_without_the_coupling_eV": 3.13, "r²SCAN_gap_with_the_coupling_eV": 3.12, "valence_top_at": "near k = (0.96, 0.24, −0.49)", "conduction_bottom_at": "Γ", "valence_spin_splitting_meV": 0, "valence_spin_splitting_coefficient_α_eV_Å": 0, "conduction_spin_splitting_meV": 0, "conduction_spin_splitting_coefficient_α_eV_Å": 0}, "ground_state": {"method": "r²SCAN+rVV10", "program": "dft", "energy_above_hull_meV_per_atom": 47, "magnetic_order": "none"}, "notes_on_the_results": {"notes": ["Without the coupling, neither edge is a threefold level that lies clear of the other bands, so no split-off energy is given."]}, "run_times": {"this_property": ["r²SCAN single point, 2 runs (11 atoms): 7 s (36 k-points) and 29 s (144 k-points) on 4 vCPUs (Intel Xeon).", "r²SCAN single point with band energies (11 atoms, 36 k-points, bands at 99 k-points): 3 s on 16 vCPUs (AMD EPYC).", "r²SCAN single point with band energies, 2 runs (11 atoms, 36 k-points): 13 s (bands at 15 k-points) and 21 s (bands at 44 k-points) on 4 vCPUs (Intel Xeon).", "r²SCAN+SOC single point with band energies (11 atoms, 36 k-points, with a search for the band edges over many further k-points): 21 s on 16 vCPUs (Intel Xeon).", "Together these used 11 vCPU-minutes."]}}